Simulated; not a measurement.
{"formula": "KCuGa2Cl8", "space_group": "P-3", "property": "electric field gradients and quadrupole couplings", "method": {"name": "r²SCAN+rVV10", "program": "dft", "known_error": "In our tests on 74 crystals, 83 quadrupole couplings of various elements lay typically 10% from the measured ones, and within 25% four times in five, though small ones can be far off."}, "notes": ["The gradients are for atoms at rest. Vzz is the tensor's principal value of largest size. A coupling is the size of eQVzz/h, for the isotope's tabulated quadrupole moment Q (Stone, IAEA, INDC(NDS)-0833, 2021). A site's number counts its element's sites in the structure's order.", "The remaining notes are on the crystal's structure and ground state.", "r²SCAN binds monovalent Cu in halides too weakly against divalent Cu and the metal, by 0.3 to 0.5 eV for each Cu atom in our tests against measurement. So it makes the real CuCl, CuBr and CuI unstable, and halides with less Cu too stable.", "r²SCAN+rVV10 puts Cu's and Ag's filled d levels too high, so such a compound's gap is typically 1 to 2 eV too narrow, and can close."], "values": {"sites": {"K": {"Vzz_1e21_V_per_m2": -0.042, "asymmetry": 0.0, "isotope": "39K", "quadrupole_coupling_size_MHz": 0.061, "highest_NQR_line_MHz": 0.031}, "Cu": {"Vzz_1e21_V_per_m2": -0.66, "asymmetry": 0.0, "Vzz_axis": "along c", "isotope": "63Cu", "quadrupole_coupling_size_MHz": 3.5, "highest_NQR_line_MHz": 1.75}, "Ga": {"Vzz_1e21_V_per_m2": -0.098, "asymmetry": 0.0, "isotope": "69Ga", "quadrupole_coupling_size_MHz": 0.403, "highest_NQR_line_MHz": 0.202}, "Cl1": {"Vzz_1e21_V_per_m2": 16.4, "asymmetry": 0.0, "isotope": "35Cl", "quadrupole_coupling_size_MHz": 32.4, "highest_NQR_line_MHz": 16.2}, "Cl2": {"Vzz_1e21_V_per_m2": 17.3, "asymmetry": 0.19, "isotope": "35Cl", "quadrupole_coupling_size_MHz": 34.1, "highest_NQR_line_MHz": 17.2}}}, "structure": {"cell": {"a": 6.203, "c": 8.775}, "sites": [["K", "1a", 0, 0, 0], ["Cu", "1b", 0, 0, 0.5], ["Ga", "2d", "1/3", "2/3", 0.2556], ["Cl", "2d", "1/3", "2/3", 0.0066], ["Cl", "6g", 0.0015, 0.3238, 0.3296]], "relaxed_in": "r²SCAN+rVV10", "starting_structure": "a calculated one from the Alexandria database"}, "ground_state": {"method": "r²SCAN+rVV10", "program": "dft", "energy_above_hull_meV_per_atom": 28, "magnetic_order": "none"}, "notes_on_the_results": {"notes": ["By Löwdin's projections, Cu's d orbitals hold 9.90 electrons, and dxy + dx²−y² − (dxz + dyz)/2 − dz² is 0.00, with z along the axis of Vzz. These counts move charge from anions to cations, so they compare only between sites with like neighbours, and to about 0.03 electron. A positive imbalance makes Vzz more positive, but uneven p orbitals, which aren't counted, often outweigh it."]}, "run_times": {"this_property": ["r²SCAN+rVV10 single point with electric field gradients (12 atoms, 144 k-points): 32 s on 4 vCPUs (Intel Xeon).", "r²SCAN+rVV10 single point (12 atoms, 144 k-points): 33 s on 4 vCPUs (Intel Xeon).", "Together these used 4.3 vCPU-minutes."]}}